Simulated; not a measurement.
{"formula": "Mg2SeS", "space_group": "R-3m", "property": "point defect", "of": {"defect": "Yb on Mg's site"}, "method": {"name": "HSE06 supercell at one k-point, with the atoms held where r²SCAN left them after a search in PBEsol, and corrected for its size", "program": "VASP 6.6.1, with our DFT code for the band gap and the permittivities, and pydefect 0.10.1 for the correction", "known_error": "Levels of a 4f shell weren't checked against measurement, but in r²SCAN Eu's lay 1.1 and 2.9 eV nearer the valence band, in two crystals, than an empirical model of spectra puts them."}, "notes": ["Charges from +2 to −2 were calculated, in a supercell of 48 atoms whose images lie 10.0 Å apart. There, at one mean-value k-point, away from Γ, VASP relaxed 16 defect structures with PBEsol, and then, with r²SCAN, the best at each charge that the defect held. A relaxation stops, often at its first step in the second functional, once it is predicted to gain under 4 meV more in the first or 8 meV in the second, and that gain is counted. One that runs out of steps may have up to 50 meV left. The size correction (after Kumagai and Oba) uses a static permittivity of 15.9 to 16.1 by axis.", "Where Yb has a partly filled d or f shell, its levels are less sure, since its structures and spins come from semilocal functionals, and a hybrid too can misplace such a shell. Spin–orbit coupling is left out, though it is strong in the f shell of Yb.", "An electron that might trap itself beside it wasn't sought. Only the nearest neighbours are listed, so longer bonds may be left out.", "The remaining notes are on the crystal's structure and ground state.", "The gap in r²SCAN is typically 20 to 30% too narrow, by our tests."], "caution": "Some of these results are doubtful; see the notes after them.", "values": {"host_band_gap_eV": 2.89, "stable_charges": [1, 0], "transition_levels": [{"charges": "+1/0", "above_valence_band_eV": 1.29, "below_conduction_band_eV": 1.61}]}, "structure": {"cell": {"a": 3.775, "c": 18.497}, "sites": [["Mg", "6c", 0, 0, 0.2469], ["Se", "3a", 0, 0, 0], ["S", "3b", 0, 0, 0.5]], "relaxed_in": "r²SCAN", "starting_structure": "a calculated one from the Alexandria database"}, "ground_state": {"method": "r²SCAN", "program": "our DFT code", "energy_above_hull_meV_per_atom": 19, "magnetic_order": "none"}, "notes_on_the_results": {"notes": ["VASP then ran HSE06 on two of the defect's structures and on the perfect cell, with the atoms held. Those are the states that were stable in r²SCAN or might become so, with any other spin that lay lowest in PBEsol but that neither of the two could hold, and the hybrid hasn't tested any other charge. The valence-band top is the perfect cell's highest level, moved by r²SCAN's step from its k-point to the true top, and the gap of 2.9 eV is HSE06's by our DFT code.", "As the Fermi level rises through the gap, the defect's charge goes from +1 to 0. (+1/0) lies 1.29 eV above the valence-band top and 1.61 eV below the conduction-band bottom. No negative state was found to be stable in the gap.", "Counting from the valence-band top, the study from r²SCAN's energies, in the same gap, has (+1/0) at 1.28 eV.", "At a charge of 0, it has 3 S at 2.74 Å and 3 Se at 2.84 Å, where Mg had 3 S at 2.64 Å and 3 Se at 2.70 Å. At a charge of +1, with one unpaired electron and 97% of the atoms' spin on one Yb, it has 3 S at 2.70 Å and 3 Se at 2.75 Å, where Mg had 3 S at 2.64 Å and 3 Se at 2.70 Å.", "HSE06 often makes so wide a gap too narrow, by a few tenths of an eV or, in the widest, by over 2 eV, so levels may lie further from one edge or both than is given, and one just inside the true gap may be missed."]}, "run_times": {"this_property": ["Our DFT code, r²SCAN single point (4 atoms, 108 k-points): 4 s on 4 vCPUs (Intel Xeon).", "Our DFT code, HSE06 single point (4 atoms, 108 k-points): 10 s on 16 vCPUs (Intel Xeon).", "Our DFT code, r²SCAN single point with band energies (4 atoms, 256 k-points, bands at 4 k-points): 6 s on 4 vCPUs (Intel Xeon).", "Our DFT code, r²SCAN DFPT Γ-point phonons, permittivity and Born charges with their ground state (4 atoms, 108 k-points, further k-points of its own for the field's response): 18 s on 4 vCPUs (AMD EPYC).", "pydefect, finite-size charge corrections, 16 runs: 1 to 3 s each on 4 vCPUs (AMD EPYC), summing to 41 s.", "Its runs, timed or not, include those on the perfect crystal, and the semilocal search for the defect's structures."]}}